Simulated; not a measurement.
{"formula": "MgSnSb2", "space_group": "I-42d", "property": "Bader charges", "method": {"name": "r²SCAN+rVV10, with Bader's analysis of the density", "program": "our DFT code", "known_error": "In our tests on over 100 crystals, our DFT code's and VASP's mean charges of an element differed by 0.01 e in the median, and by about 0.3 e at most, in perchlorates, where our DFT code's match a calculation with all the electrons."}, "notes": ["A Bader charge is not an oxidation state: in a salt it's usually smaller, and in an alloy it also counts how the atoms share the space.", "Our own script averages the atoms' charges, and gives any maximum of the density on a bond between two like atoms of a non-metal or metalloid to those atoms.", "The values leave out spin–orbit coupling.", "The remaining notes are on the crystal's structure and ground state.", "Without spin–orbit coupling, a narrow gap in r²SCAN+rVV10 of a compound of Sb, Te, Hg or Tl can be too wide as well as too narrow.", "With spin–orbit coupling a gap in r²SCAN+rVV10 is usually too narrow, so it needn't be nearer the real one than the gap without."], "values": {"mean_charges_e": {"Mg": 1.54, "Sn": 0.41, "Sb": -0.97}, "mean_basin_volumes_Å3": {"Mg": 8.2, "Sn": 30.4, "Sb": 49.3}}, "structure": {"cell": {"a": 6.538, "c": 12.846}, "sites": [["Mg", "4a", 0, 0, 0], ["Sn", "4b", 0, 0, 0.5], ["Sb", "8d", 0.249, 0.25, 0.125]], "relaxed_in": "r²SCAN+rVV10", "starting_structure": "a calculated one, made by putting other elements into a structure from the Materials Project or the Crystallography Open Database and relaxing it with the learned potential PET-OMat"}, "ground_state": {"method": "r²SCAN+rVV10", "program": "our DFT code", "energy_above_hull_meV_per_atom": 23, "magnetic_order": "none"}, "run_times": {"this_property": ["Our DFT code, r²SCAN+rVV10 single point with Bader charges (8 atoms, 147 k-points): 19 s on 4 vCPUs (AMD EPYC)."]}}